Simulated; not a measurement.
{"formula": "PtCuAuIn", "space_group": "I-4m2", "property": "Bader charges", "method": {"name": "r²SCAN, with Bader's analysis of the density", "program": "our DFT code", "known_error": "In our tests on over 100 crystals, our DFT code's and VASP's mean charges of an element differed by 0.01 e in the median, and by about 0.3 e at most, in perchlorates, where our DFT code's match a calculation with all the electrons."}, "notes": ["A Bader charge is not an oxidation state: in a salt it's usually smaller, and in an alloy it also counts how the atoms share the space.", "Our own script averages the atoms' charges, and gives any maximum of the density on a bond between two like atoms of a non-metal or metalloid to those atoms.", "Electrons between the atoms, as in an electride, count as an atom's unless the density has a maximum there.", "The values leave out spin–orbit coupling."], "values": {"mean_charges_e": {"Pt": -0.68, "Cu": 0.24, "Au": -0.46, "In": 0.9}, "mean_basin_volumes_Å3": {"Pt": 19.3, "Cu": 11.9, "Au": 18.6, "In": 14.3}}, "structure": {"cell": {"a": 4.015, "c": 7.965}, "sites": [["Pt", "2a", 0, 0, 0], ["Cu", "2c", 0, 0.5, 0.25], ["Au", "2b", 0, 0, 0.5], ["In", "2d", 0, 0.5, 0.75]], "relaxed_in": "r²SCAN", "starting_structure": "a calculated one from the Alexandria database"}, "ground_state": {"method": "r²SCAN", "program": "our DFT code", "energy_above_hull_meV_per_atom": 84, "magnetic_order": "none"}, "run_times": {"this_property": ["Our DFT code, r²SCAN single point with Bader charges (4 atoms, 3,456 k-points): 81 s on 4 vCPUs (Intel Xeon)."]}}